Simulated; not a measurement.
{"formula": "La4YN5", "space_group": "I4", "property": "elastic stiffness", "method": {"name": "r²SCAN, from the stresses under strains of about 1% with the atoms relaxed, at 0 K", "program": "dft", "known_error": "In our tests of r²SCAN on semiconductors and insulators without moments, the bulk modulus was typically 6% from the measured one (167 crystals), and the shear modulus 4%, mostly too high (57)."}, "notes": ["The constants are the independent ones, in Voigt's notation, with x along a and y in the plane of a and b.", "The first three moduli are a polycrystal's, as Hill's means of Reuss's and Voigt's bounds, and they give the sound speeds and the Debye temperature. The hydrostatic bulk modulus is a single crystal's, in the limit of zero pressure. The minimum conductivity is Cahill's estimate of what vibrations alone would carry in the same solid fully disordered, at high temperature, and isn't the crystal's.", "An elastically stable crystal can still have unstable vibrations."], "caution": "Some of these results are doubtful; see the notes after them.", "values": {"bulk_modulus_GPa": 124, "shear_modulus_GPa": 53.7, "young_modulus_GPa": 141, "poisson_ratio": 0.31, "elastically_stable": true, "elastic_constants_GPa": {"C11": 228, "C12": 78.5, "C13": 104, "C33": 126, "C44": 67.9, "C66": 67.2, "C16": 22.2}, "density_g_per_cm3": 6.6, "hydrostatic_bulk_modulus_GPa": 119, "bulk_modulus_bounds_GPa": [119, 128], "shear_modulus_bounds_GPa": [47.1, 60.3], "universal_anisotropy_index": 1.5, "bulk_over_shear_modulus": 2.3, "young_moduli_along_x_y_z_GPa": [135, 135, 55.3], "linear_compressibilities_along_x_y_z_per_TPa": [1.29, 1.29, 5.82], "longitudinal_sound_speed_km_per_s": 5.44, "transverse_sound_speed_km_per_s": 2.85, "mean_sound_speed_km_per_s": 3.19, "debye_temperature_K": 363, "minimum_lattice_thermal_conductivity_W_per_m_K": 0.9}, "structure": {"cell": {"a": 8.135, "c": 5.432}, "sites": [["La", "8c", 0.1026, 0.2982, 0], ["Y", "2a", 0, 0, 0.4945], ["N", "2a", 0, 0, 0.0728], ["N", "8c", 0.0954, 0.2893, 0.5419]], "relaxed_in": "r²SCAN", "starting_structure": "a calculated one from the Alexandria database"}, "ground_state": {"method": "r²SCAN", "program": "dft", "energy_above_hull_meV_per_atom": 31, "magnetic_order": "none"}, "notes_on_the_results": {"notes": ["The constants are rough, as the different strains' results disagree by up to 13 GPa.", "The remaining notes are on the crystal's structure and ground state.", "At its size, the gap in r²SCAN is typically 20 to 40% too narrow, by our tests, and can be under half the real one."]}, "run_times": {"this_property": ["r²SCAN relaxation in a fixed cell for the elastic constants, 5 runs (10 atoms, 320 k-points): from 14 s (3 steps) to 69 s (7 steps) on 16 vCPUs (AMD EPYC), summing to 3.4 min.", "r²SCAN single point for the elastic constants (10 atoms, 320 k-points): 19 s on 4 vCPUs (AMD EPYC).", "Together these used 56 vCPU-minutes."]}}